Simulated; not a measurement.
{"fragment": "SiH2I2", "formula": "SiH2I2", "covered_by": "dmap*, 3 in the cell, or 1.9 a nm²", "abbreviations": {"dmap": "1-dimethylamino-2-propoxide, C5H12NO"}, "face": "NiSi(111)", "about": "Part of a network of reactions for the thermal atomic layer deposition of NiSi on itself. The slab was cut from the crystal at rev-vdW-DF2's lattice (a = 5.156, b = 3.364, c = 5.600 Å), and is 8.2 Å thick, with its lowest 57% of atoms held and Ni and Si outermost. In rev-vdW-DF2 it had the lowest surface energy, by only 1 to 3%, of 39 endings of 9 low-index faces that aren't polar, each in its smallest cell, at chemical potentials midway between those of the film's equilibria with its two neighbouring solids. In rev-vdW-DF2's tests of this slab with Cl, CO and an adatom, a finer k-mesh than the energies' moved an energy of adsorption by up to 0.01 eV (0.8%), a wider cell (where the site was the same) by 0.009 eV (0.7%), and more held layers by 0.03 eV (2.3%), where the percentages are of those energies' mean size.", "method": "Plane-wave PAW DFT in our DFT code. rev-vdW-DF2 made the structures and vibrations, from starts that learned potentials proposed, and r²SCAN+rVV10, optB88-vdW and RPBE are single points on those structures. optB88-vdW is close kin to rev-vdW-DF2, so their agreement shows little. RPBE has no dispersion, so it binds large fragments too weakly, to the slab and to each other. A star marks what is adsorbed. Energies are electronic, with no zero-point energy unless they say so. PET-MAD ran with D3 dispersion. The slab is Ni56Si64, with its lowest 68 atoms held, in a cell of 1.54 nm² by 27.5 Å, with a dipole correction. Its k-mesh is 2×2 shifted for structures and 3×3 shifted for energies, which are extrapolated from a Gaussian smearing of 0.2 eV. Each energy had a search for lower electronic states. rev-vdW-DF2's also tested for a magnet, and the other methods have spin only where it found one. In a bond or a structure the slab's atoms are marked (s) and the layer's (l), and z is from the slab's highest atom under the layer alone. Atoms count as bonded within 1.22 times the sum of their covalent radii plus 0.1 Å, and hollows of different stacking aren't told apart. Wavenumbers are with the slab held still, so by the reduced mass the stretch of a bond to one of its atoms is too low, by up to about half where that atom is much the lighter. The layer is held still too, so the stretch of a heavy atom's bond to one of its light atoms can be several times too low. The layer's copies are spectators, and whatever the equation names is added to them. Every structure has that same count, which stay whole on the slab but are arranged anew, and its energy is taken against the layer alone, as its own search arranged it, which needn't be the lowest way. What is added can squeeze the spectators into the rest of a small cell, which can cost more than on a wide face at this coverage. Only a metal atom that is added, bare or in a complex, may bond to spectators, and not if one of its ligands is their like. Any other bond to one counts as another species, and so as another step. Whether such a layer would form, or last at a process's temperature, isn't tested here.", "the_layer_alone_in_rev-vdW-DF2": {"copies_by_their_bonds": {"N to 1 Si; O to 1 Si": 3}}, "known_errors": ["Against 9 binding energies of H, O and small molecules on Ru, Rh and Ir, derived from measurements, the mean absolute error was 0.33 eV (29% of the mean size) in rev-vdW-DF2, 0.49 (43%) in r²SCAN+rVV10, 0.33 (29%) in optB88-vdW and 0.29 (25%) in RPBE. In rev-vdW-DF2, all of them were too strong. RPBE's error is mostly that of NH₃ and two alkanes, which it binds too weakly or not at all. In rev-vdW-DF2, 7 differences between them of over 0.2 eV (0.61 on average) were 25% off, and 100% had the right sign. So rev-vdW-DF2 missed our pass mark (0.2 eV and 25%, with differences under 50% off and 85% right in sign). Trends between faces are barely tested. No measured case had a halogen, a precursor or a large ligand, or was on Mo or a compound.", "That check is of clean faces. Among spectators only two values were checked, water's binding among O on Ru and CO's barrier to burning among O on Rh (with 0.44 of a layer, against the measured 0.5), and the mean absolute error was 0.18 eV (20% of the mean size) in rev-vdW-DF2, 0.33 (37%) in r²SCAN+rVV10, 0.18 (21%) in optB88-vdW and 0.27 (30%) in RPBE. These are too few for a pass.", "A lower arrangement may exist. A fragment that is no step's reactant has seldom had such a start.", "Of 161 random states and tops on covered faces, a search twice as long from another seed found one lower by over 0.1 eV for 29 (18%), by 1.12 eV at most, and only a higher one for 25. It found one for 1 of the 2 that had none.", "In 14 random cases with no spin in the narrower cells, VASP's r²SCAN+rVV10 gave the saddles' heights over their two ends within 0.008 eV of this program's on average (1.0% of their mean size), and 0.04 eV at worst."], "search": "The learned potential PET-MAD relaxed 56 starts, and then 64 changes to the lowest. The starts brought the free molecule down onto the layer or into a hole in it, or took its poses from the clean face, so a lower form may lie behind a barrier. Some were set aside, as it broke up (1 start). Another learned potential relaxed the lowest again. DFT relaxed 4 of the proposed structures.", "reaction": "SiH2I2(g) → SiH2I2*", "its_energy_eV": {"covered": {"rev-vdW-DF2": -0.87, "r²SCAN+rVV10": -1.02, "optB88-vdW": -1.02, "RPBE": 0.16, "range": "1.18 eV, 154% of their mean size (0.15 eV without RPBE)", "signs": "differ, but only by RPBE's"}}, "entrance": "PET-MAD pressed the molecule through the layer onto the slab and lifted it off in several ways, and DFT relaxed only the highest point of the lowest one or two, with the height of its centre held and springs that keep its bonds from stretching far, which can raise it. A point whose layer then moved by over 0.8 Å is passed over, so the easiest way in may be lower. It lay 3.2 Å from the slab, and at -0.47 eV against the free molecule in rev-vdW-DF2. So no clear barrier over the gas was seen, but the potential may hide one further in. The layer moved by up to 0.4 Å in that relaxation, so a point further in may lie higher.", "in_rev-vdW-DF2": {"bonded": "Si to 1 Ni and 1 Si; H to 1 Ni", "bonds_to_the_slab_Å": {"Si2–Si(s)": [2.38], "Si2–Ni(s)": [2.53], "H3–Ni(s)": [1.64]}, "own_bonds_Å": {"I1–Si2": 2.87, "Si2–H3": 1.62, "Si2–H4": 1.5, "Si2–I5": 2.54}, "bader_charge_e": -0.42, "bader_charges_e": {"I1": -0.55, "Si2": 1.72, "H3": -0.51, "H4": -0.62, "I5": -0.46}, "work_function_eV": {"the_layer_alone": 2.56, "with_it": 4.15}, "wavenumbers_cm-1": "30 34 34 51 67 79 172 248 282 405 523 688 1276 1432 2079", "to_the_nearest_spectators_Å": ["H4–H(l) 2.21", "I1–H(l) 3.11", "I1–H(l) 3.20"], "structure_Å": "I1 0.00 0.00 4.26; Si2 1.22 1.34 2.04; H3 0.90 -0.13 1.47; H4 0.17 2.37 2.31; I5 3.46 1.35 3.24; Ni(s) 0.82 0.13 -0.15; Si(s) 2.08 2.15 -0.03; H(l) 0.06 3.95 3.86; H(l) -0.60 -2.90 3.31; H(l) -2.16 0.55 1.97"}, "notes": ["So that value says nothing of the layer's effect, and isn't given."], "run_times": ["a search for a fragment's layers with the learned potential PET-MAD (272 atoms): 9,160 s on 16 vCPUs (AMD EPYC).", "anneals by molecular dynamics, and relaxations with a learned potential, and not DFT (177 atoms): 153 s on one shared H100.", "relaxations with a learned potential, and not DFT, 2 runs (177 to 182 atoms): 2 s each on one shared H100.", "rev-vdW-DF2 relaxation of a slab in our DFT code, 8 runs (177 to 182 atoms): 172 to 868 s each on 16 vCPUs (AMD EPYC, Intel Xeon).", "rev-vdW-DF2 single point on a slab in our DFT code, with a search for lower electronic states, 5 runs (177 to 182 atoms): 72 to 1,631 s each on 16 vCPUs (AMD EPYC, Intel Xeon).", "a search for a fragment's poses with the learned potential PET-MAD (125 atoms): 638 s on 16 vCPUs (Intel Xeon).", "a search for a fragment's poses among spectators with the learned potential PET-MAD (182 atoms): 2,554 s on 16 vCPUs (Intel Xeon).", "r²SCAN+rVV10 single point on a slab in our DFT code, with a search for lower electronic states, 3 runs (177 to 182 atoms): 346 to 1,168 s each on 16 vCPUs (AMD EPYC, Intel Xeon).", "optB88-vdW single point on a slab in our DFT code, with a search for lower electronic states, 3 runs (177 to 182 atoms): 105 to 250 s each on 16 vCPUs (AMD EPYC, Intel Xeon).", "RPBE single point on a slab in our DFT code, with a search for lower electronic states, 3 runs (177 to 182 atoms): 78 to 161 s each on 16 vCPUs (AMD EPYC, Intel Xeon).", "rev-vdW-DF2 force constants of an adsorbate by finite differences in our DFT code (182 atoms): 780 s on 16 vCPUs (AMD EPYC).", "rev-vdW-DF2 relaxation with a molecule's height held in our DFT code, with the learned potential PET-MAD choosing the steps, 2 runs (182 atoms): 284 to 935 s each on 16 vCPUs (AMD EPYC, Intel Xeon)."]}